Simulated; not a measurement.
{"what": "the Pt 4f XPS line at a defect", "defect": "interstitial H", "place": "3.8 Å inside the electrode from interface 1", "stack": "monoclinic HfO₂(010) between Pt(111) electrodes", "model": "The clean cell has 248 atoms and an area of 107 Å², with sides of 11.0 and 10.2 Å. It repeats the electrode and the oxide with no vacuum, so it's a shorted capacitor with two interfaces, whose outer planes of metal are 21.2 Å apart. The electrode is 5 atomic planes of fcc Pt(111). It's strained by +2.0% and −2.7% in the plane, to fit the oxide, which has r²SCAN's lattice. The oxide has its exact formula, with no further oxygen for the electrode. From interface 1 to 2, its planes of 8 cations have 8, 16, 16, 16, 16, 16, 16 and 8 O atoms before, between and after them. The learned potential PET-MAD annealed its faces from 2200 K, with springs that kept the electrode whole and the layers from mixing. r²SCAN took the lowest of 3 such stacks, tried 28 local disturbances on it (none of the last round lowered it by over 0.06 eV), and relaxed its atoms and period. It is one model, and a real interface has many structures.", "method": "XPS binding energies by ΔSCF in VASP 6.6.1, with plane waves to 420 eV and PAW potentials, in the meta-GGA r²SCAN, the meta-GGA LAK and the GGA PBEsol, each self-consistent. A binding energy is the total energy with one core electron taken from one atom, less the ground state's, with the atoms held. The valence electrons relax about the hole. The hole is spherical and has no spin, and the other core electrons are frozen, so there are no multiplets, spin–orbit splittings, satellites or widths. The structures were relaxed beforehand in our DFT code's r²SCAN. The runs have the one k-point (¼, ¼, 0), 0.2 eV of Gaussian smearing and no spin. The electron goes to the Fermi level, so the cell stays neutral. The hole's periodic images are removed by this study's own model of a Gaussian charge between grounded plates, with the oxide's calculated optical permittivity. The metal's electrons screen the hole, partly on its own atom, whose gain is counted in the bands within about 1 eV of the Fermi level. Holes are made only in the metal and within about 5.5 Å of it, since in so small a cell a further one and its images can pull the oxide's conduction band down to the Fermi level. The defect has the lowest form that a search found near its site, from starts that were built by rule or proposed by learned potentials. It's named as it was built, and its bonds show what it became. Only a few of the added and near atoms have a hole. Most near ones were picked for a bond to an added atom or for the largest change of their potential in our DFT code, so they aren't typical. The Fermi level sets its charge. Its own images are removed by that model too, with the static permittivity and a charge that is fitted to the far atoms' levels. The PAW files are H, Hf_sv_GW, O and Pt_sv_GW. Where mixing didn't settle, a run went on by direct minimisation, and any error from FEXCP is that first try's.", "known_errors": "Against measurements, this study's HSE06 values (r²SCAN's at metals) were off on average by 0.32 eV (28.4%) in 55 shifts of atoms at interfaces or defects (with the right sign in 50 of the 51 of 0.3 eV or more), 0.33 eV (12.1%) in 16 shifts between layers (with the right sign in 16 of the 16 of 0.3 eV or more) and 0.42 eV (42% of a typical shift of 1 eV) in 38 lines counted from another element's or from a metal's Fermi level. Our marks are 25% with nine right signs in ten for each of the first two groups, and 0.5 eV for the third. By those, the first misses. Without GeO₂'s values, whose miss led us to change Ge's PAW file, the first group was 0.29 eV (26.6%) off, and the first misses. 49 more measured values have no calculated one. A measured peak's assignment to a bonding is itself often inferred, and some were measured on another shell, as Ga's and Ge's 3d. As a test of the frozen core, HSE06's shifts between gas molecules were set against all-electron ΔSCF in PySCF: Pt 4f was, in one shift, 0.19 eV (4%) too large. The oxide's binding energies include this model's interface dipole, and are probably too high: against 18 measurements, such stacks' barriers for electrons in our DFT code's HSE06 were 0.8 eV off on average (25%) with oxidised interfaces and 1.3 eV (42%) with stoichiometric ones, mostly too low. In r²SCAN, in two stacks on Ru, a 4 × 4 mesh of k-points lowered the metal's line by 0.12 to 0.13 eV, which can be most of a metal atom's shift, and six of the oxide's by up to 0.06 eV (6% of a shift of 1 eV). In four stacks, twice the area moved eight of the oxide's lines by −0.07 to +0.12 eV. It raised most those whose hole draws part of an electron into the oxide, as happens where the barrier is low. ", "conventions": "A shift is positive where the binding energy is higher, and counts from a layer's mean line in the clean stack: Pt 4f from that of the electrode. A mean line is that of the layer's regular inner atoms, with their mean initial state and the mean screening of up to three of them. In the oxide they are those 3 to 5.5 Å from the metal, which screens them more than it would a thick film, and so unevenly that this zero is uncertain by a few tenths of an eV. A shift's initial-state part is that of the core's Kohn–Sham level in the ground state, and its final-state part is the rest, which comes from how the hole is screened. Each binding energy is calculated as a difference from the same line in a gas. A shift uses no measured value. Bader charges are our DFT code's, in r²SCAN, without the hole. Atoms keep their numbers in the clean stack. A depth counts from the plane that divides two layers, which an interface's own atoms can lie on either side of. Added atoms follow the last. A change is an atom's binding energy with the defect, less its own in the clean stack. Places in Å count from the defect's centre, with z across the layers.", "mean_lines_of_the_clean_stack": [{"line": "Pt 4f", "layer": "electrode", "inner_atoms": 16, "of_which_a_hole_counts_in_the_mean": 1, "shift_eV": "the zero", "standard_deviation_of_their_initial_state_shifts_in_PBEsol_eV": 0.04}], "the_same_atoms_in_the_clean_stack": [{"atom": "Pt61", "place": "2.2 Å into the electrode from the electrode's outer plane at interface 1", "bonds_angstrom": {"Pt49": 2.729, "Pt57": 2.761, "Pt64": 2.763, "Pt58": 2.763, "Pt75": 2.774, "Pt60": 2.817, "Pt45": 2.82, "Pt42": 2.821, "Pt62": 2.843, "Pt46": 2.866, "Pt79": 2.905, "Pt76": 2.952}, "bader_charge": 0.0, "Pt 4f shift, eV": {"r²SCAN": -0.09, "LAK": -0.09, "PBEsol": -0.08}, "parts_of_PBEsol's_shift_eV": {"initial_state": -0.11, "final_state": 0.03}}], "with_the_defect": [{"place": "3.8 Å into the electrode from the electrode's outer plane at interface 1", "new_bonds_angstrom": {"Pt42–H249": 1.86, "Pt45–H249": 1.83, "Pt46–H249": 1.85, "Pt61–H249": 1.76}, "atoms_with_a_hole": [{"atom": "Pt61", "which": "bonded to the added H", "place": "2.0 Å into the electrode from the electrode's outer plane at interface 1", "bonds_angstrom": {"H249": 1.759, "Pt49": 2.731, "Pt75": 2.742, "Pt58": 2.765, "Pt57": 2.777, "Pt64": 2.781, "Pt79": 2.816, "Pt62": 2.825, "Pt60": 2.851, "Pt76": 2.86}, "bader_charge": 0.01, "Pt 4f shift, eV": {"r²SCAN": 0.02, "LAK": 0.04, "PBEsol": -0.01}, "parts_of_PBEsol's_shift_eV": {"initial_state": -0.16, "final_state": 0.15}, "change_eV": {"r²SCAN": 0.1, "LAK": 0.13, "PBEsol": 0.08}, "parts_of_PBEsol's_change_eV": {"initial_state": -0.05, "final_state": 0.13}}], "near_atoms_angstrom": {"H249": [0.0, 0.0, 0.0], "Pt61": [-0.04, 0.02, 1.76], "Pt45": [-0.14, -1.65, -0.77], "Pt46": [1.39, 0.91, -0.82], "Pt42": [-1.45, 0.89, -0.74], "Pt49": [2.68, -0.02, 1.47], "Pt64": [1.25, -2.43, 1.55], "Pt33": [2.59, -1.59, -0.82], "Pt58": [-1.29, 2.48, 1.53], "Pt62": [1.41, 2.43, 1.52], "Pt57": [-2.81, 0.0, 1.55], "Pt60": [-1.51, -2.41, 1.54], "Pt31": [1.21, -0.72, -3.04], "Pt41": [-2.89, -1.57, -0.79], "Pt43": [0.04, 3.31, -0.79], "Pt27": [-1.54, -0.72, -3.01], "Pt28": [-0.07, 1.7, -3.05]}, "PBEsol's initial-state changes of the near atoms' lines, with no hole, eV": {"Pt61 4f": -0.05, "Pt45 4f": -0.05, "Pt46 4f": -0.04, "Pt42 4f": -0.06, "Pt49 4f": -0.03, "Pt64 4f": -0.03, "Pt33 4f": -0.05, "Pt58 4f": -0.02, "Pt62 4f": -0.01, "Pt57 4f": -0.03, "Pt60 4f": -0.02, "Pt31 4f": -0.03, "Pt41 4f": -0.02, "Pt43 4f": -0.02, "Pt27 4f": -0.04, "Pt28 4f": -0.04}}], "median minutes for one hole on 32 CPUs, with each functional starting from the last one's orbitals": {"PBEsol": 24.0, "r²SCAN": 19.2, "LAK": 18.3}, "run_times": ["single points of the ground state in VASP, in PBEsol, then r²SCAN, then LAK, 2 runs (248 to 249 atoms): 4,120 to 5,223 s each on 32 vCPUs (AMD EPYC).", "single points with a core hole in VASP, in PBEsol, then r²SCAN, then LAK, 3 runs (248 to 249 atoms): 3,356 to 4,619 s each on 32 vCPUs (AMD EPYC, Intel Xeon)."]}